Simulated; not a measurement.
{"formula": "CaAu2Zn2In", "space_group": "P-3m1", "property": "Bader charges", "method": {"name": "r²SCAN, with Bader's analysis of the density", "program": "our DFT code", "known_error": "In our tests on over 100 crystals, our DFT code's and VASP's mean charges of an element differed by 0.01 e in the median, and by about 0.3 e at most, in perchlorates, where our DFT code's match a calculation with all the electrons."}, "notes": ["A Bader charge is not an oxidation state: in a salt it's usually smaller, and in an alloy it also counts how the atoms share the space.", "Our own script averages the atoms' charges, and gives any maximum of the density on a bond between two like atoms of a non-metal or metalloid to those atoms.", "Electrons between the atoms, as in an electride, count as an atom's unless the density has a maximum there.", "The values leave out spin–orbit coupling."], "structure": {"cell": {"a": 4.48, "c": 6.912}, "sites": [["Ca", "1a", 0, 0, 0], ["Au", "2d", "1/3", "2/3", 0.2807], ["Zn", "2d", "1/3", "2/3", 0.7209], ["In", "1b", 0, 0, 0.5]], "relaxed_in": "r²SCAN", "starting_structure": "a calculated one from the Alexandria database"}, "values": {"mean_charges_e": {"Ca": 1.45, "Au": -1.15, "Zn": 0.18, "In": 0.5}, "mean_basin_volumes_Å3": {"Ca": 14.0, "Au": 27.4, "Zn": 16.3, "In": 18.8}}, "ground_state": {"method": "r²SCAN", "program": "our DFT code", "energy_above_hull_meV_per_atom": 42, "magnetic_order": "none"}, "run_times": {"this_property": ["Our DFT code, r²SCAN single point with Bader charges (6 atoms, 847 k-points): 17 s on 4 vCPUs (AMD EPYC)."]}}